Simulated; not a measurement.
{"formula": "HfO2", "space_group": "Pbca", "property": "point defect", "of": {"defect": "interstitial Hf"}, "method": {"name": "HSE06 supercell at one k-point, with the atoms relaxed from where r²SCAN left them after a search in PBEsol, and corrected for its size, with r²SCAN's changes of energy in a larger supercell of 192 atoms", "program": "VASP 6.6.1, with our DFT code for the band gap and the permittivities, and pydefect 0.10.1 for the correction", "known_error": "This sort of defect wasn't checked systematically, but donors' levels deeper than 0.1 eV were 0.3 eV from measured ones on average, and anion vacancies' 0.5 eV; those tests had no larger supercell and no relaxation in the hybrid."}, "notes": ["Charges from +5 to 0 were calculated, in a supercell of 96 atoms whose images lie 10.5 Å apart. There, at one mean-value k-point, away from Γ, VASP relaxed 23 defect structures with PBEsol, and then, with r²SCAN, the best at each charge that the defect held. A relaxation stops, often at its first step in the second functional, once it is predicted to gain under 4 meV more in the first or 8 meV in the second, and that gain is counted. One that runs out of steps may have up to 50 meV left. The size correction (after Kumagai and Oba) uses a static permittivity of 19 to 23 by axis.", "Each charge's spin was chosen in PBEsol, at a k-point that splits degenerate levels, so a higher one may be the true one. Only its likeliest places were calculated, so a lower one may have been missed. Only the nearest neighbours are listed, so longer bonds may be left out.", "The remaining notes are on the crystal's structure and ground state.", "The measured crystal that matches it was made under high pressure, and may be only metastable at normal pressure.", "A real form can lie above another if it is made at high pressure or temperature. DFT can also misrank two forms, as r²SCAN puts rutile above anatase, and hcp Co above bcc.", "The gap in r²SCAN is typically 20 to 30% too narrow, by our tests."], "caution": "Some of these results are doubtful; see the notes after them.", "values": {"host_band_gap_eV": 5.97, "stable_charges": null, "transition_levels": [{"charges": "+5/+4", "above_valence_band_eV": 0.31, "below_conduction_band_eV": 5.66}, {"charges": "+4/+3", "above_valence_band_eV": 3.69, "below_conduction_band_eV": 2.28}, {"charges": "+3/+1", "above_valence_band_eV": null, "below_conduction_band_eV": null}, {"charges": "+1/0", "above_valence_band_eV": 4.48, "below_conduction_band_eV": 1.49}], "capture_of_a_carrier": {"charge_before": 3, "captures": "hole", "zero_phonon_line_eV": 3.69, "relaxation_energy_eV": 0.71, "mean_phonon_energy_meV": 74, "huang_rhys_factor": null, "classical_barrier_to_nonradiative_capture_eV": 3.1, "emission_peak_if_radiative_eV": 2.98, "emission_width_at_300_K_eV": 0.57}}, "structure": {"cell": {"a": 5.063, "b": 10.012, "c": 5.23}, "sites": [["Hf", "8c", 0.2453, 0.1155, 0.0351], ["O", "8c", 0.0023, 0.0229, 0.7385], ["O", "8c", 0.1275, 0.7102, 0.3742]], "relaxed_in": "r²SCAN", "starting_structure": "a measured one from the Crystallography Open Database"}, "ground_state": {"method": "r²SCAN", "program": "our DFT code", "energy_above_hull_meV_per_atom": 15, "magnetic_order": "none"}, "notes_on_the_results": {"notes": ["VASP then relaxed the perfect cell and six of the defect's structures in HSE06, on the same lattice. The perfect cell's atoms moved by up to 0.01 Å, which gained 0.01 eV, and the defect's structures were given the same moves beforehand. The valence-band top is the perfect cell's highest level, moved by r²SCAN's step from its k-point to the true top, and the gap of 6.0 eV is HSE06's by our DFT code. These values leave out spin–orbit coupling, which hardly changes the ground state's gap.", "At a charge of +2 it was run only without spin, between two states that have spin. So a lower state there may have been missed, and the level that skips it isn't settled.", "With r²SCAN, VASP also relaxed the states that are stable or nearly so in a larger supercell, of 192 atoms whose images lie 14.2 Å apart, and corrected them likewise. That changed their energies by +0.25 eV at +5, +0.09 eV at +4, +0.09 eV at +3, −0.03 eV at +2, −0.06 eV at +1 and −0.04 eV at 0. HSE06 wasn't run in that cell, and its energies at those charges are given the same changes. A still larger cell might move a level by up to as much again, either way.", "As the Fermi level rises through the gap, the defect's charge seems to go from +5 to +4, then +3, then +1, then 0. (+5/+4) lies 0.31 eV above the valence-band top and 5.66 eV below the conduction-band bottom. (+4/+3) lies 3.69 eV above the valence-band top and 2.28 eV below the conduction-band bottom. (+3/+1) isn't settled, and came out 4.10 eV above the valence-band top and 1.87 eV below the conduction-band bottom. It takes more than one electron at once, but there the charge +2 lies 0.04 eV higher, so near that a negative U isn't shown. (+1/0) lies 4.48 eV above the valence-band top and 1.49 eV below the conduction-band bottom. No negative state was found to be stable in the gap.", "Counting from the valence-band top, the study from r²SCAN's energies, in the same gap, has (+5/+4) at 0.39 eV; (+4/+3) at 3.64 eV; (+3/+1) at 4.04 eV; (+1/0) at 4.38 eV.", "At a charge of +4, it has 6 O at 1.96 to 2.37 Å. At a charge of +3, with one unpaired electron and 70% of the atoms' spin on two Hf, it has 7 O at 1.99 to 2.34 Å, and 3 Hf atoms have moved 0.6 to 0.7 Å away from it. At a charge of +5, with one unpaired electron and 61% of the atoms' spin on one O, it has 6 O at 1.96 to 2.19 Å, and one O atom has moved 0.9 Å off its site. At a charge of +1, with one unpaired electron and 41% of the atoms' spin on one Hf, it has 7 O at 2.05 to 2.34 Å, and one O atom has moved 0.7 Å away from it. At a charge of 0, it has 7 O at 2.11 to 2.35 Å, and one O atom has moved 0.8 Å away from it.", "The defect's own relaxation in HSE06 gained 0.04 eV at +5, 0.02 eV at +4, 0.02 eV at +3, 0.01 eV at +2, 0.01 eV at +1 and 0.01 eV at 0.", "At a charge of +3 the defect can capture a hole from the valence-band top, which frees 3.69 eV. The atoms then move, by 8.6 amu^½ Å in mass-weighted distance, and give 0.71 eV to phonons, so the emission peaks at 2.98 eV. Of that relaxation, 0.30 eV is the correction for the cell's size, mostly for the ions' polarisation beyond it. The motion and its forces are only those within the cell. By the forces that set off that motion, the phonons' mean energy is 74 meV, and so the Huang–Rhys factor is 9.7. That makes the band 0.54 eV wide at half its height in the cold, and 0.57 eV at 300 K. The two states' parabolas cross 3.1 eV up, which is the classical barrier to capture without light. Any error in HSE06's gap passes into these energies. Stiff modes rule the phonons' mean energy, and far softer ones the atoms' motion, so that Huang–Rhys factor can't be trusted. In our one test, HSE06 put the emission of C in GaN 0.6 eV too low.", "Where Hf has a partly filled d or f shell, its levels are less sure, since its starting structures and spins are r²SCAN's, and a hybrid too can misplace such a shell. No run was made at a negative charge, since the search stops where PBEsol shows no level of the defect's own for more electrons, so such a state isn't ruled out. At a charge of +5 the correction for the cell's size is 2.9 eV. It takes the charge as a point, and hasn't been tested here at so high a charge, so what rests on that state is less sure than usual.", "In the study in r²SCAN, the last hole at a charge of +5 is bound hardly more deeply, if at all, than one that traps itself in the perfect crystal, which gains 0.63 eV with its self-interaction avoided. So it may belong or pass to the host, and that charge may not be stable. HSE06 often makes so wide a gap too narrow, by a few tenths of an eV or, in the widest, by over 2 eV, so levels may lie further from one edge or both than is given, and one just inside the true gap may be missed.", "The remaining notes are on the crystal's structure and ground state.", "The crystal lies 15 meV per atom above another structure of this formula, a measured one (COD 1528988) in space group P2_1/c."]}, "run_times": {"this_property": ["Our DFT code, r²SCAN single point (24 atoms, 48 k-points): 27 s on 4 vCPUs (AMD EPYC 7R43).", "Our DFT code, HSE06 single point with band energies (24 atoms, 18 k-points, bands at 8 k-points): 4.3 min on 16 vCPUs (Intel Xeon).", "Our DFT code, r²SCAN single point with band energies (24 atoms, 64 k-points, bands at 4 k-points): 20 s on 4 vCPUs (AMD EPYC).", "Our DFT code, r²SCAN DFPT Γ-point phonons, permittivity and Born charges with their ground state (24 atoms, 48 k-points, further k-points of its own for the field's response): 2.5 min on 4 vCPUs (AMD EPYC 9R05).", "pydefect, finite-size charge corrections, 35 runs: 2 to 4 s each on 4 vCPUs, summing to 98 s.", "Its runs, timed or not, include those on the perfect crystal, and the semilocal search for the defect's structures."]}}